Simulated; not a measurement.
{"formula": "AgCuTiSe3", "space_group": "P2_1/m", "property": "Bader charges", "method": {"name": "r²SCAN, with Bader's analysis of the density", "program": "our DFT code", "known_error": "In our tests on over 100 crystals, our DFT code's and VASP's mean charges of an element differed by 0.01 e in the median, and by about 0.3 e at most, in perchlorates, where our DFT code's match a calculation with all the electrons."}, "notes": ["Sites are numbered by element in the order of the structure's list, and are given only where an element's atoms differ by 0.05 e or more.", "A Bader charge is not an oxidation state: in a salt it's usually smaller, and in an alloy it also counts how the atoms share the space.", "Our own script averages the atoms' charges, and gives any maximum of the density on a bond between two like atoms of a non-metal or metalloid to those atoms.", "The remaining notes are on the crystal's structure and ground state.", "r²SCAN puts Cu's and Ag's filled d levels too high, so such a compound's gap is typically 0.6 to 1.1 eV too narrow, and can close."], "values": {"mean_charges_e": {"Ag": 0.4, "Cu": 0.35, "Ti": 1.7, "Se": -0.82}, "charges_of_unlike_sites_e": {"Se1": -0.77, "Se2": -0.78, "Se3": -0.91}, "mean_basin_volumes_Å3": {"Ag": 20.7, "Cu": 13.3, "Ti": 9.8, "Se": 27.6}}, "structure": {"cell": {"a": 8.539, "b": 3.679, "c": 8.394, "beta": 106.17}, "sites": [["Ag", "2e", 0.1318, 0.25, 0.103], ["Cu", "2e", 0.8938, 0.25, 0.4258], ["Ti", "2e", 0.3316, 0.25, 0.8034], ["Se", "2e", 0.0215, 0.25, 0.7283], ["Se", "2e", 0.6104, 0.25, 0.3755], ["Se", "2e", 0.6528, 0.25, 0.9609]], "relaxed_in": "r²SCAN", "starting_structure": "a calculated one from the Alexandria database"}, "ground_state": {"method": "r²SCAN", "program": "our DFT code", "energy_above_hull_meV_per_atom": 46, "magnetic_order": "none"}, "run_times": {"this_property": ["Our DFT code, r²SCAN single point with Bader charges (12 atoms, 150 k-points): 51 s on 4 vCPUs (AMD EPYC)."]}}